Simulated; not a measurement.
{"formula": "K2LiInAs2", "space_group": "Cmce", "property": "point defect", "of": {"defect": "In vacancy"}, "method": {"name": "HSE06 supercell at one k-point, with the atoms held where r²SCAN+rVV10 left them after a search in PBEsol, and corrected for its size", "program": "VASP 6.6.1, with our DFT code for the band gap and the permittivities, and pydefect 0.10.1 for the correction"}, "notes": ["Charges from +3 to −3 were calculated, in a supercell of 48 atoms whose images lie 11.9 Å apart. There, at one mean-value k-point, away from Γ, VASP relaxed 44 defect structures with PBEsol, and then, with r²SCAN+rVV10, the best at each charge that the defect held. A relaxation stops, often at its first step in the second functional, once it is predicted to gain under 4 meV more in the first or 8 meV in the second, and that gain is counted. One that runs out of steps may have up to 50 meV left. The size correction (after Kumagai and Oba) uses a static permittivity of 9.0 to 14.0 by axis.", "The remaining notes are on the crystal's structure and ground state.", "The gap in r²SCAN+rVV10 is typically 20 to 30% too narrow, by our tests."], "caution": "Some of these results are doubtful; see the notes after them.", "values": {"host_band_gap_eV": 1.42, "stable_charges": null, "transition_levels": [{"charges": "+3/+2", "above_valence_band_eV": 0.08, "below_conduction_band_eV": 1.34}, {"charges": "+2/+1", "above_valence_band_eV": 0.28, "below_conduction_band_eV": 1.14}, {"charges": "+1/-2", "above_valence_band_eV": null, "below_conduction_band_eV": null}, {"charges": "-2/-3", "above_valence_band_eV": null, "below_conduction_band_eV": null}]}, "structure": {"cell": {"a": 12.818, "b": 15.461, "c": 6.367}, "sites": [["K", "8e", 0.25, 0.1766, 0.25], ["K", "8f", 0, 0.1741, 0.7263], ["Li", "8d", 0.3805, 0, 0], ["In", "8d", 0.1319, 0, 0], ["As", "8e", 0.25, 0.3987, 0.25], ["As", "8f", 0, 0.0984, 0.2312]], "relaxed_in": "r²SCAN+rVV10", "starting_structure": "a measured one from the Crystallography Open Database"}, "ground_state": {"method": "r²SCAN+rVV10", "program": "our DFT code", "energy_above_hull_meV_per_atom": 0, "magnetic_order": "none"}, "notes_on_the_results": {"notes": ["VASP then ran HSE06 on seven of the defect's structures and on the perfect cell, with the atoms held. Those are the states that were stable in r²SCAN or might become so, and the hybrid hasn't tested any other charge. The valence-band top is the perfect cell's highest level, moved by r²SCAN's step from its k-point to the true top, and the gap of 1.4 eV is HSE06's by our DFT code.", "The study in r²SCAN has these doubts. The closed shell at a charge of −1 came out unstable beside a stable open one, from whose structure it wasn't started. So a lower form or spin of it may have been missed, and its energy and levels aren't settled. That charge may be the lowest in mid-gap, so the energy there isn't settled. With the Fermi level at the conduction-band bottom, Li on In's site and a distant vacancy of Li together cost 1.1 eV less, so there this vacancy may turn into such a pair. The hybrid ran only on its structures, so a level beside a charge of −1 isn't settled here either.", "A carrier that is widely spread in r²SCAN isn't shown to be localised in the hybrid. In so small a cell its exchange with itself and the size correction then make its level too deep, so that isn't settled. In our tests such acceptors came out 0.15 to 0.35 eV deeper than measured.", "As the Fermi level rises through the gap, the defect's charge seems to go from +3 to +2, then +1, then −2, then −3. (+3/+2) lies 0.08 eV above the valence-band top and 1.34 eV below the conduction-band bottom. (+2/+1) lies 0.28 eV above the valence-band top and 1.14 eV below the conduction-band bottom. (+1/−2) isn't settled, and came out 0.83 eV above the valence-band top and 0.58 eV below the conduction-band bottom. It takes more than one electron at once (negative U), and there the charge 0 lies 0.35 eV higher and −1 lies 0.33 eV higher. (−2/−3) isn't settled, and came out 0.96 eV above the valence-band top and 0.46 eV below the conduction-band bottom.", "Counting from the valence-band top, the study from r²SCAN+rVV10's energies, in the same gap, has (+2/+1) at 0.19 eV; (+1/−2) at 0.75 eV; (−2/−3) at 0.80 eV. Not all of that study's levels are settled.", "At a charge of −3, its 4 nearest As (at first 2.70 Å away) move about 0.15 Å outwards, and its 3 nearest Li (at first 3.19 Å away) move about 0.15 Å inwards. At a charge of −2, with one unpaired electron and 70% of the atoms' spin on four As, its 4 nearest As (at first 2.70 Å away) move about 0.1 Å outwards, and its 3 nearest Li (at first 3.19 Å away) move about 0.05 Å inwards. At a charge of +1, one As atom nearby moves 2.7 Å, into the empty site, and then has 3 As at 2.54 to 2.58 Å. At a charge of +2, with one unpaired electron and 47% of the atoms' spin on one In and one As, one As atom nearby moves 2.7 Å, into the empty site, and then has 3 As at 2.54 Å. At a charge of +3, one As atom nearby moves 2.6 Å, into the empty site, and then has 3 As at 2.54 Å.", "At a charge of −1 or above, the vacancy's holes can bond the anions around it in many ways. So further starting structures brought those anions together, or moved one towards the empty site. The most promising new structures, if any, were also relaxed in r²SCAN+rVV10, and count where it finds them clearly lower. A still lower one isn't ruled out. That near the valence-band top, and at so high a charge, (+3/+2) and (+2/+1) may not lie in the gap at all, given the error of the correction for the cell's size.", "At a charge of +1, +2 and +3 it has in effect become As on In's site beside a vacancy of As. No barrier to that change was calculated, so a plain vacancy may persist, with other levels. Only the nearest neighbours are listed, so longer bonds may be left out.", "The charge +2 is stable by only 0.10 eV, which is within this method's error, so it may not be stable at all."], "on_the_method": {"known_error": "This sort of defect wasn't checked systematically, but donors' levels deeper than 0.1 eV were 0.3 eV from measured ones on average, and anion vacancies' 0.5 eV."}}, "run_times": {"this_property": ["Our DFT code, r²SCAN single point (24 atoms, 16 k-points): 22 s on 4 vCPUs (AMD EPYC).", "Our DFT code, r²SCAN single point (24 atoms, 72 k-points): 12 s on 16 vCPUs (AMD EPYC).", "Our DFT code, r²SCAN single point with band energies (24 atoms, 16 k-points, bands at 31 k-points): 12 s on 16 vCPUs (AMD EPYC).", "Our DFT code, r²SCAN single point with band energies, 3 runs (24 atoms, 16 k-points): from 27 s (bands at 9 k-points) to 31 s (bands at 5 k-points) on 4 vCPUs (AMD EPYC), summing to 86 s.", "Our DFT code, HSE06 single point with band energies (24 atoms, 45 k-points, bands at 1 k-point): 5.1 min on 32 vCPUs (AMD EPYC).", "Our DFT code, r²SCAN single point with band energies (24 atoms, 45 k-points, bands at 4 k-points): 12 s on 16 vCPUs (AMD EPYC).", "Our DFT code, r²SCAN DFPT Γ-point phonons, permittivity and Born charges with their ground state (24 atoms, 45 k-points, further k-points of its own for the field's response): 2.9 min on 16 vCPUs (AMD EPYC).", "pydefect, finite-size charge corrections, 55 runs: 2 to 3 s each on 4 vCPUs, summing to 2.1 min.", "Its runs, timed or not, include those on the perfect crystal, and the semilocal search for the defect's structures."]}}